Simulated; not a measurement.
{"formula": "NiPt4Au", "space_group": "P4/mmm", "property": "plasma frequency and Fermi velocity", "method": {"name": "r²SCAN", "program": "The DFT code and BoltzTraP2 26.3.1", "known_error": "In our tests on 28 metals, its plasma frequencies missed the measured ones by 13% in the median and were mostly too high, most of all in the magnets Fe and FeSn, at 1.7 and 2.6 times the measured."}, "notes": ["BoltzTraP2 interpolated the bands from 546 irreducible k-points. The sums over the Fermi surface are at 300 K, without spin–orbit coupling. The plasma frequency is Drude's, unscreened. All electrons are taken to have one mean free path λ, which isn't calculated. Correlations that make electrons heavier are left out.", "These are the figures of the magnetic order that is given, and can change much with that order.", "The remaining notes are on the crystal's structure and ground state.", "r²SCAN can give a metal moments that are too large, or that the real one lacks, and can choose the wrong order."], "structure": {"cell": {"a": 2.767, "c": 11.696}, "sites": [["Ni", "1a", 0, 0, 0], ["Pt", "2g", 0, 0, 0.3186], ["Pt", "2h", 0.5, 0.5, 0.146], ["Au", "1d", 0.5, 0.5, 0.5]], "relaxed_in": "r²SCAN", "starting_structure": "a calculated one from the Alexandria database"}, "values": {"plasma_frequency_eV": 6.64, "rms_fermi_velocity_1e5_m_per_s": 6.31, "resistivity_times_mean_free_path_1e-16_ohm_m2": 7.69, "lowest_plasma_frequency_eV": 5.78, "highest_plasma_frequency_eV": 7.04, "resistivity_times_mean_free_path_along_best_axis_1e-16_ohm_m2": 6.78, "resistivity_times_mean_free_path_along_worst_axis_1e-16_ohm_m2": 10.5, "spin_polarisation_of_current_percent": 14}, "ground_state": {"method": "r²SCAN", "program": "dft", "energy_above_hull_meV_per_atom": 31, "magnetic_order": "ferromagnetic"}, "notes_on_the_results": {"notes": ["The plasma frequency is 7.04 eV in the ab plane and 5.78 along c, with a root mean square of 6.64.", "The resistivity times λ is 6.78 × 10⁻¹⁶ Ω m² in the ab plane and 10.5 along c, with a harmonic mean of 7.69.", "The mean plasma frequency is 5.02 eV for the majority spin and 4.36 eV for the minority spin, which add in squares. In these sums the two spins have 0.23 and 0.40 states per eV and atom, with root-mean-square velocities of 7.91 and 5.18 × 10⁵ m/s. With one relaxation time, the current's spin polarisation is 14%, in favour of the majority spin."]}, "run_times": {"this_property": ["r²SCAN single point with band energies, 5 runs (6 atoms, 1,296 k-points, spin-polarised): from 13 s (bands at 98 k-points) to 22 s (bands at 320 k-points) on 16 vCPUs (AMD EPYC), summing to 95 s.", "BoltzTraP2, band interpolation and Boltzmann transport, 3 runs (6 atoms, 23 bands): from 37 s (98 irreducible k-points) to 45 s (546 irreducible k-points) on 4 vCPUs (Intel Xeon), summing to 2.0 min.", "Together these used 33 vCPU-minutes."]}}